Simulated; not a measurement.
{"formula": "SrAu2ZnAl", "space_group": "I-4m2", "property": "Bader charges", "method": {"name": "r²SCAN, with Bader's analysis of the density", "program": "our DFT code", "known_error": "In our tests on over 100 crystals, our DFT code's and VASP's mean charges of an element differed by 0.01 e in the median, and by about 0.3 e at most, in perchlorates, where our DFT code's match a calculation with all the electrons."}, "notes": ["A Bader charge is not an oxidation state: in a salt it's usually smaller, and in an alloy it also counts how the atoms share the space.", "Our own script averages the atoms' charges, and gives any maximum of the density on a bond between two like atoms of a non-metal or metalloid to those atoms.", "Electrons between the atoms, as in an electride, count as an atom's unless the density has a maximum there.", "The values leave out spin–orbit coupling."], "structure": {"cell": {"a": 4.34, "c": 11.388}, "sites": [["Sr", "2a", 0, 0, 0], ["Au", "4e", 0, 0, 0.3753], ["Zn", "2c", 0, 0.5, 0.25], ["Al", "2d", 0, 0.5, 0.75]], "relaxed_in": "r²SCAN", "starting_structure": "a calculated one from the Alexandria database"}, "values": {"mean_charges_e": {"Sr": 1.45, "Au": -1.65, "Zn": 0.31, "Al": 1.55}, "mean_basin_volumes_Å3": {"Sr": 19.0, "Au": 31.2, "Zn": 15.5, "Al": 10.3}}, "ground_state": {"method": "r²SCAN", "program": "our DFT code", "energy_above_hull_meV_per_atom": 10, "magnetic_order": "none"}, "run_times": {"this_property": ["Our DFT code, r²SCAN single point with Bader charges (5 atoms, 864 k-points): 17 s on 4 vCPUs (AMD EPYC)."]}}